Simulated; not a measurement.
{"formula": "BaTeS3", "space_group": "Pnma", "property": "Seebeck coefficient against doping and temperature", "of": {"carriers": "holes"}, "method": {"name": "Boltzmann equation at a constant relaxation time, on HSE06's bands with spin–orbit coupling, as our own script fitted them to its levels and r²SCAN's", "program": "The DFT code and BoltzTraP2 26.3.1", "known_error": "In our only tests with gaps over 1 eV in r²SCAN, on three oxides and TiCoSb, whose gaps reach 2.2 eV, it fell short of all 14 measured coefficients, typically by a third. Our checks add no k-points between the lines that a note describes, so a value can occasionally be off by several times what they show, above all where many bands cross near an edge, as in a supercell."}, "notes": ["Each mass is that of one parabolic band with as many holes and the same conductivity or Seebeck coefficient.", "The values without an axis are for grains of all orientations side by side.", "While one sign of carrier conducts, the coefficient depends on how the relaxation time changes with energy, and not on its length. The second set of values has scattering in proportion to the density of states, which in doped crystals missed measurements by more, nearly always falling short, and sometimes had the wrong sign.", "The highest power factor is sought among the dopings of 10¹⁷ to 10²¹ per cm³ that give the coefficient the carriers' own sign, and leave the Fermi level within 0.5 eV of the gap.", "Doping only moves the Fermi level in the static crystal's bands, which is crude at 10²¹ per cm³. Phonon drag and polarons are left out, and whether the crystal can be so doped or so heated isn't calculated.", "The remaining notes are on the crystal's structure and ground state.", "The gap in r²SCAN+rVV10 is typically 20 to 30% too narrow, by our tests."], "structure": {"cell": {"a": 7.435, "b": 6.912, "c": 10.981}, "sites": [["Ba", "4c", 0.245, 0.25, 0.0869], ["Te", "4c", 0.4767, 0.25, 0.7552], ["S", "4c", 0.1309, 0.25, 0.5556], ["S", "8d", 0.1232, 0.514, 0.8416]], "relaxed_in": "r²SCAN+rVV10", "starting_structure": "a calculated one from the Materials Project"}, "values": {"net_doping_per_cm3": [1e+18, 1e+19, 1e+20, 1e+21], "seebeck_coefficient_microvolt_per_K": {"300 K": [622, 424, 233, 75], "600 K": [709, 511, 315, 133], "900 K": [758, 559, 362, 173]}, "seebeck_coefficient_with_scattering_by_density_of_states_microvolt_per_K": {"300 K": [561, 364, 178, 34], "600 K": [657, 459, 264, 93], "900 K": [719, 520, 324, 147]}, "seebeck_coefficient_by_axis_microvolt_per_K": {"a": {"300 K": [667, 470, 283, 142], "600 K": [801, 603, 406, 218], "900 K": [846, 648, 450, 251]}, "b": {"300 K": [620, 422, 232, 69], "600 K": [703, 504, 308, 122], "900 K": [748, 550, 352, 162]}, "c": {"300 K": [618, 420, 227, 65], "600 K": [694, 496, 299, 111], "900 K": [732, 533, 335, 140]}}, "conductivity_over_relaxation_time_1e18_per_ohm_m_s": {"300 K": [0.022, 0.22, 2.2, 17], "600 K": [0.017, 0.17, 1.7, 14], "900 K": [0.014, 0.14, 1.4, 12]}, "conductivity_over_relaxation_time_by_axis_1e18_per_ohm_m_s": {"a": {"300 K": [0.0042, 0.042, 0.42, 5.7], "600 K": [0.0057, 0.058, 0.59, 6.9], "900 K": [0.0072, 0.072, 0.73, 8.0]}, "b": {"300 K": [0.028, 0.27, 2.6, 21], "600 K": [0.021, 0.2, 2.0, 16], "900 K": [0.016, 0.16, 1.6, 13]}, "c": {"300 K": [0.035, 0.35, 3.4, 24], "600 K": [0.025, 0.25, 2.4, 19], "900 K": [0.019, 0.19, 1.8, 15]}}, "fermi_level_below_the_valence_band_top_eV": {"300 K": [-0.12, -0.06, 0.0, 0.11], "600 K": [-0.31, -0.19, -0.07, 0.08], "900 K": [-0.52, -0.34, -0.16, 0.05]}, "conductivity_mass_in_electron_masses": {"300 K": [1.3, 1.3, 1.3, 1.7], "600 K": [1.6, 1.6, 1.7, 2.0], "900 K": [2.0, 2.0, 2.1, 2.3]}, "seebeck_mass_in_electron_masses": {"300 K": [2.7, 2.7, 2.7, 2.6], "600 K": [2.7, 2.7, 2.7, 2.6], "900 K": [2.6, 2.6, 2.6, 2.5]}, "highest_power_factor_over_relaxation_time_1e10_W_per_m_K2_s": {"300 K": 14, "600 K": 26, "900 K": 36}, "doping_at_that_power_factor_per_cm3": {"300 K": 3e+20, "600 K": 6e+20, "900 K": 1e+21}, "seebeck_coefficient_at_that_power_factor_microvolt_per_K": {"300 K": 152, "600 K": 172, "900 K": 176}, "gap_of_these_bands_eV": 2.64}, "ground_state": {"method": "r²SCAN+rVV10", "program": "dft", "energy_above_hull_meV_per_atom": 0, "magnetic_order": "none"}, "notes_on_the_results": {"notes": ["The bands are r²SCAN's, corrected by a fit to HSE06's own levels at 35 k-points. Near the edges the fit misses a point that is left out of it by about 3 meV, on average.", "The bands have a gap of 2.64 eV, against a gap of 2.11 eV in r²SCAN with spin–orbit coupling.", "Within 0.3 eV of their top, the valence bands have maxima at a point near k = (0, 0.42, 0) (2 valleys) and at the zone-boundary point k = (0.5, 0.5, 0) (one valley, 0.18 eV lower). Here k is in the reciprocal axes of the conventional cell. Valleys with a barrier of under 15 meV between them count as one. Where two bands cross, the interpolation can make the crossing look like a valley.", "The sums count the calculated bands' states within 1.2 eV of the band edges, with BoltzTraP2's limit on the Fermi function's argument (fd._FD_XMAX) set to 60. For the second set, our script finds the mean squared velocity at each energy in bins of 0.005 meV, on up to eight randomly shifted k-meshes.", "BoltzTraP2 interpolated the bands from 383 k-points that symmetry leaves distinct, and misses further points near the edges by about 2 meV. The crystal's lattice planes lie up to 11.0 Å apart, so each k-point near a band edge was put on a line of 12 across the zone, at right angles to those planes. As a check, the sums were repeated with lines of half as many, and with a Fourier series that is smoother from one line to the next, each time with other random shifts. That changes the given tables of Seebeck coefficients and conductivities by 5% or less, with a coefficient's size taken as at least 86 μV/K and at most 500."]}, "run_times": {"this_property": ["r²SCAN single point, 2 runs (20 atoms): 11 s (24 k-points) and 19 s (72 k-points) on 4 vCPUs (AMD EPYC).", "r²SCAN single point with band energies, 2 runs (20 atoms, 24 k-points): 7 s (bands at 16 k-points) and 10 s (bands at 44 k-points) on 16 vCPUs (AMD EPYC).", "r²SCAN single point with band energies (20 atoms, 24 k-points, bands at 14 k-points): 16 s on 4 vCPUs (AMD EPYC).", "r²SCAN+SOC single point with band energies, 6 runs (20 atoms, 24 k-points): from 15 s (bands at 5 k-points) to 68 s (bands at 58 k-points) on 16 vCPUs (AMD EPYC), summing to 4.4 min.", "Gaussian-process model of a hybrid's correction to the bands, 3 runs: 2 s each on 4 vCPUs (AMD EPYC), summing to 6 s.", "HSE06+SOC single point with band energies, 3 runs (20 atoms, 8 k-points, light settings): from 1.7 min (bands at 9 k-points) to 2.6 min (bands at 12 k-points) on 32 vCPUs (AMD EPYC), summing to 6.4 min.", "r²SCAN+SOC single point with band energies, 3 runs (20 atoms, 24 k-points, bands at 74 k-points): 3.7 to 6.3 min each on 16 vCPUs (Intel Xeon), summing to 15 min.", "BoltzTraP2, band interpolation and Boltzmann transport, 3 runs (20 atoms): from 13 s (20 bands, 306 irreducible k-points) to 20 s (19 bands, 383 irreducible k-points) on 4 vCPUs (AMD EPYC), summing to 46 s.", "BoltzTraP2, band interpolation and search for valleys (20 atoms, 19 bands, 167 irreducible k-points): 2 s on 4 vCPUs (AMD EPYC).", "Together these used 8.9 vCPU-hours."]}}